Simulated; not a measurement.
{"formula": "Zr8CoNi2", "space_group": "I4/mmm", "property": "relaxed structure and formation energy", "method": {"name": "r²SCAN", "program": "dft", "known_error": "On magnetic metals in our tests, it missed measured formation enthalpies by 0.08 eV per atom and volumes by 2% on average. Its competing phases and elements may have used any of our builds. Put on one zero, their energies agreed within 0.13 meV per atom in nine of ten, but about one magnetic run in fifty ended in another state."}, "notes": ["A learned potential took the relaxation's first steps, and DFT finished it. No distortion of lower symmetry was looked for, except any that an order of spins or orbitals brings, so the crystal may be unstable against one.", "The hull is built from a list of measured and predicted phases of these elements, in the same method. Most of those were relaxed by a learned potential and then loosely by DFT, which in a few left the potential's cell as it was.", "In our tests the cohesive energies of 22 transition metals missed by 0.4 eV per atom on average, and a compound carries its elements' errors in proportion.", "The states at the Fermi level are averaged over about 0.1 eV.", "A label such as Zr1 counts that element's sites, in the structure's order.", "The formation energy is relative to ω-Zr (lower in r²SCAN than its usual form), ferromagnetic fcc Co (lower in r²SCAN than its usual form) and ferromagnetic fcc Ni.", "Our list of phases has no other structure of this formula, so none was compared.", "r²SCAN puts the magnetic metals Cr, Fe and Co too low in energy beside many of their compounds, so one that has been made can seem unstable, most of all where that element is among its competing phases. In our tests, the formation energies of CoSb, Co₂P, Zr₂Co, HfCo₂, FeGe, FeSi and Cr₃Si lay about 0.1 to 0.2 eV per atom above measured ones, but those of Pt's alloys with Cr or Fe (CrPt₃, FePt, FePt₃ and Fe₃Pt) lay about as far below.", "r²SCAN can give a metal moments that are too large, or that the real one lacks, and can choose the wrong order."], "values": {"formation_energy_eV_per_atom": -0.11, "energy_above_hull_meV_per_atom": 114, "cohesive_energy_eV_per_atom": 5.52, "band_gap_eV": 0.0, "states_at_fermi_level_per_eV_per_atom": 0.86, "unenhanced_sommerfeld_coefficient_mJ_per_K2_per_mol_of_atoms": 2.03, "density_g_per_cm3": 6.89, "volume_Å3_per_atom": 19.84, "magnetic_order": "antiferromagnetic", "kind_of_order_is_decided_in_this_method": true, "net_moment_μB_per_formula_unit": 0.0, "dimensions_of_bonding": 3, "is_polar": false, "nearest_neighbours_Å": {"Zr–Co": 2.74, "Zr–Ni": 2.76}, "neighbours": {"Zr1": "4 Ni at 2.81 Å and 9 Zr (4 at 3.10, 4 at 3.21 and 1 at 3.23 Å)", "Zr2": "4 Ni at 2.76 Å and 9 Zr (4 at 3.15, 4 at 3.21 and 1 at 3.23 Å)", "Zr3": "2 Co at 2.74 Å (111° apart) and 9 Zr at 3.09 to 3.21 Å", "Co": "8 Zr at 2.74 Å [cube]", "Ni": "8 Zr (4 at 2.76 and 4 at 2.81 Å) and 4 Ni at 3.21 Å"}, "lowest_mixture_of_other_formulas": [{"formula": "Zr2Ni", "space_group": "I4/mcm", "share_of_atoms": 0.545, "formation_energy_eV_per_atom": -0.305, "structure_is_from": "the Materials Project"}, {"formula": "Zr", "share_of_atoms": 0.273}, {"formula": "ZrCo", "space_group": "Pm-3m", "share_of_atoms": 0.182, "formation_energy_eV_per_atom": -0.318, "structure_is_from": "the Materials Project"}], "energy_above_that_mixture_meV_per_atom": 114}, "structure": {"cell": {"a": 4.534, "c": 21.24}, "sites": [["Zr", "4e", 0, 0, 0.1722], ["Zr", "4e", 0, 0, 0.3244], ["Zr", "8g", 0, 0.5, 0.0728], ["Co", "2a", 0, 0, 0], ["Ni", "4d", 0, 0.5, 0.25]], "relaxed_in": "r²SCAN", "before_relaxation": {"source": "a calculated one from the Alexandria database", "space_group": "I4/mmm", "cell": {"a": 4.544, "c": 21.315}, "sites": [["Zr", "4e", 0, 0, 0.1723], ["Zr", "4e", 0, 0, 0.3255], ["Zr", "8g", 0, 0.5, 0.0725], ["Co", "2a", 0, 0, 0], ["Ni", "4d", 0, 0.5, 0.25]]}}, "run_times": {"relaxation_and_ground_state": ["The learned potential PET-OMat, first guess at the structure, which DFT may not use (11 atoms): 9 s on 4 vCPUs (AMD EPYC).", "r²SCAN single point, 4 runs (11 atoms): from 18 s (243 k-points, light settings) to 42 s (200 k-points, spin-polarised, light settings) on 4 vCPUs (Intel Xeon), summing to 2.1 min.", "r²SCAN single point, 7 runs (spin-polarised): from 21 s (22 atoms, 100 k-points, light settings) to 2.5 min (22 atoms, 288 k-points) on 16 vCPUs, summing to 5.5 min.", "r²SCAN relaxation, 2 runs (spin-polarised): 16 s (11 atoms, 243 k-points, 5 steps) and 76 s (22 atoms, 96 k-points, 4 steps) on 16 vCPUs.", "r²SCAN single point with band energies (22 atoms, 288 k-points, bands at 180 k-points, spin-polarised): 3.9 min on 16 vCPUs (Intel Xeon).", "Together these used 3.0 vCPU-hours."]}}